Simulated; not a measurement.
{"formula": "HfNiSi", "space_group": "Pnma", "property": "Seebeck coefficient against doping and temperature", "of": {"carriers": "electrons"}, "method": {"name": "Boltzmann equation at a constant relaxation time, on r²SCAN's bands with spin–orbit coupling", "program": "The DFT code and BoltzTraP2 26.3.1", "known_error": "In our tests on six undoped semimetals at 300 K, it had the wrong sign in four, and missed the measured coefficients by 9 to 177 μV/K. In later tests with the DFT code on ScAs and WSi₂, whose bands overlap by over 1 eV, it had the right signs, and missed their small coefficients by up to 7 μV/K. Our only test on a doped crystal whose bands overlap by over 0.1 eV in r²SCAN was Cu₃SbSe₄, which is really a semiconductor, and there it missed measured coefficients by up to 340 μV/K."}, "notes": ["BoltzTraP2 interpolated the bands from 793 k-points that symmetry leaves distinct, and misses further points near the edges by about 3 meV.", "Each mass is that of one parabolic band with as many electrons and the same conductivity or Seebeck coefficient. Those are of the electrons alone, and count the undoped crystal's own among them.", "The values without an axis are for grains of all orientations side by side.", "While one sign of carrier conducts, the coefficient depends on how the relaxation time changes with energy, and not on its length. The second set of values has scattering in proportion to the density of states, which in doped crystals missed measurements by more, nearly always falling short, and sometimes had the wrong sign. Among undoped semimetals it had the measured sign in CoSi, NbP, NbAs, TaAs and ScAs, but on r²SCAN's bands not in Fe₂VAl.", "Doping only moves the Fermi level in the static crystal's bands, which is crude at 10²¹ per cm³. Phonon drag and polarons are left out, and whether the crystal can be so doped or so heated isn't calculated."], "caution": "Some of these results are doubtful; see the notes after them.", "structure": {"cell": {"a": 6.393, "b": 3.771, "c": 7.18}, "sites": [["Hf", "4c", 0.0166, 0.25, 0.1856], ["Ni", "4c", 0.1399, 0.25, 0.5616], ["Si", "4c", 0.2725, 0.25, 0.8859]], "relaxed_in": "r²SCAN", "starting_structure": "a calculated one from the Materials Project"}, "values": {"net_doping_per_cm3": [1e+18, 1e+19, 1e+20, 1e+21], "seebeck_coefficient_microvolt_per_K": {"300 K": [-44, -45, -53, -65], "600 K": [-48, -49, -57, -91], "900 K": [-52, -53, -58, -88]}, "seebeck_coefficient_with_scattering_by_density_of_states_microvolt_per_K": {"300 K": [24, 25, 32, 18], "600 K": [10, 10, 13, 20], "900 K": [-3, -3, -1, 7]}, "seebeck_coefficient_by_axis_microvolt_per_K": {"a": {"300 K": [10, 10, 3, -39], "600 K": [6, 6, 0, -52], "900 K": [-15, -15, -19, -57]}, "b": {"300 K": [-45, -45, -53, -60], "600 K": [-34, -34, -43, -78], "900 K": [-25, -26, -31, -64]}, "c": {"300 K": [-92, -92, -95, -81], "600 K": [-115, -116, -121, -121], "900 K": [-116, -116, -120, -129]}}, "conductivity_over_relaxation_time_1e18_per_ohm_m_s": {"300 K": [23, 24, 25, 45], "600 K": [30, 30, 31, 45], "900 K": [38, 39, 39, 48]}, "conductivity_over_relaxation_time_by_axis_1e18_per_ohm_m_s": {"a": {"300 K": [20, 20, 19, 23], "600 K": [24, 24, 24, 26], "900 K": [29, 29, 29, 32]}, "b": {"300 K": [29, 29, 31, 55], "600 K": [37, 37, 38, 53], "900 K": [48, 48, 49, 57]}, "c": {"300 K": [22, 22, 25, 56], "600 K": [28, 28, 30, 55], "900 K": [38, 38, 40, 57]}}, "undoped_seebeck_coefficient_microvolt_per_K": {"300 K": -44, "600 K": -48, "900 K": -52}, "undoped_seebeck_coefficient_with_scattering_by_density_of_states_microvolt_per_K": {"300 K": 24, "600 K": 10, "900 K": -3}, "undoped_seebeck_coefficient_by_axis_microvolt_per_K": {"a": {"300 K": 10, "600 K": 6, "900 K": -15}, "b": {"300 K": -44, "600 K": -33, "900 K": -25}, "c": {"300 K": -92, "600 K": -115, "900 K": -116}}, "undoped_conductivity_over_relaxation_time_1e18_per_ohm_m_s": {"300 K": 23, "600 K": 30, "900 K": 38}, "undoped_conductivity_over_relaxation_time_by_axis_1e18_per_ohm_m_s": {"a": {"300 K": 20, "600 K": 24, "900 K": 29}, "b": {"300 K": 29, "600 K": 37, "900 K": 48}, "c": {"300 K": 22, "600 K": 28, "900 K": 38}}, "undoped_carriers_of_each_sign_per_cm3": {"300 K": 1.9e+20, "600 K": 3.7e+20, "900 K": 6.8e+20}, "fermi_level_above_the_conduction_band_bottom_eV": {"300 K": [0.1, 0.1, 0.11, 0.18], "600 K": [0.08, 0.08, 0.09, 0.16], "900 K": [0.06, 0.06, 0.07, 0.13]}, "conductivity_mass_in_electron_masses": {"300 K": [0.44, 0.44, 0.49, 0.77], "600 K": [0.71, 0.72, 0.73, 0.89], "900 K": [0.96, 0.96, 0.97, 1.1]}, "seebeck_mass_in_electron_masses": {"300 K": [1.8, 1.8, 2.0, 3.1], "600 K": [2.6, 2.6, 2.7, 3.1], "900 K": [2.9, 2.9, 2.9, 3.0]}, "highest_power_factor_over_relaxation_time_1e10_W_per_m_K2_s": {"300 K": 19, "600 K": 37, "900 K": 37}, "doping_at_that_power_factor_per_cm3": {"300 K": 1e+21, "600 K": 1e+21, "900 K": 1e+21}, "seebeck_coefficient_at_that_power_factor_microvolt_per_K": {"300 K": -65, "600 K": -91, "900 K": -88}, "overlap_of_these_bands_eV": 0.3}, "ground_state": {"method": "r²SCAN", "program": "dft", "energy_above_hull_meV_per_atom": 0, "magnetic_order": "none"}, "notes_on_the_results": {"notes": ["The undoped crystal's own electrons and holes change the coefficient by 10 μV/K or more up to 10²¹ per cm³ at 300 K, up to 10²¹ at 600 K and up to 10²¹ at 900 K, and the second set's often at heavier doping and lower temperature too. Those values hang on the overlap, and on giving electrons and holes the same relaxation time. HSE06 gives these bands no gap.", "The bands have an overlap of 0.30 eV, against an overlap of 0.33 eV without spin–orbit coupling. A narrow gap or an overlap can change much with the method, and these results with it.", "Within 0.3 eV of their bottom, the conduction bands have minima at a point near k = (0, 0, 0.38) (2 valleys), at a point near k = (0.2, 0.4, 0.4) (8 valleys, 0.14 eV higher) and at a point near k = (0.2, 0.5, 0.5) (2 valleys, 0.16 eV higher). Here k is in the reciprocal axes of the conventional cell. Valleys with a barrier of under 15 meV between them count as one.", "If the real crystal has a gap, even HSE06 may leave it too narrow or closed, since the structure was relaxed without one, which can move the bonds that set it.", "The undoped values hang on the overlap, and the coefficient above all on the assumption that electrons and holes have the same relaxation time. At 300 and 600 K the two sets disagree even in its sign, so the bands alone don't settle it.", "The highest power factor is sought among the dopings of 10¹⁷ to 10²¹ per cm³ that give the coefficient the carriers' own sign, and leave the Fermi level within 0.5 eV of the overlap. At 300, 600 and 900 K it is still rising at one of those limits. At 300, 600 and 900 K its coefficient is under 100 μV/K in size, so the carriers' own conduction of heat would leave a poor thermoelectric.", "The remaining notes are on the crystal's structure and ground state.", "Learned potentials relaxed some other structures of this formula and put them higher, and DFT didn't calculate them, so one may still be lower."]}, "run_times": {"this_property": ["r²SCAN+SOC single point with band energies, 7 runs (12 atoms, 320 k-points): from 43 s (bands at 52 k-points) to 61 s (bands at 137 k-points) on 16 vCPUs (AMD EPYC), summing to 6.2 min.", "BoltzTraP2, band interpolation and Boltzmann transport (12 atoms, 13 bands, 793 irreducible k-points): 22 s on 4 vCPUs (AMD EPYC).", "BoltzTraP2, band interpolation and search for valleys (12 atoms, 13 bands, 793 irreducible k-points): 19 s on 4 vCPUs (AMD EPYC).", "Together these used 1.7 vCPU-hours."]}}